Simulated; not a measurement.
{"formula": "Hf2ZrNiPd3As4", "space_group": "Pm", "property": "Bader charges", "method": {"name": "r²SCAN, with Bader's analysis of the density", "program": "our DFT code", "known_error": "In our tests on over 100 crystals, our DFT code's and VASP's mean charges of an element differed by 0.01 e in the median, and by about 0.3 e at most, in perchlorates, where our DFT code's match a calculation with all the electrons."}, "notes": ["Sites are numbered by element in the order of the structure's list, and are given only where an element's atoms differ by 0.05 e or more.", "A Bader charge is not an oxidation state: in a salt it's usually smaller, and in an alloy it also counts how the atoms share the space.", "Our own script averages the atoms' charges, and gives any maximum of the density on a bond between two like atoms of a non-metal or metalloid to those atoms.", "Electrons between the atoms, as in an electride, count as an atom's unless the density has a maximum there.", "The values leave out spin–orbit coupling."], "values": {"mean_charges_e": {"Hf": 1.69, "Zr": 1.72, "Ni": -0.17, "Pd": -0.45, "As": -0.89}, "charges_of_unlike_sites_e": {"Pd1": -0.39, "Pd2": -0.42, "Pd3": -0.54, "As1": -0.89, "As2": -0.61, "As3": -1.02, "As4": -1.06}, "mean_basin_volumes_Å3": {"Hf": 13.7, "Zr": 13.9, "Ni": 13.5, "Pd": 18.3, "As": 20.9}}, "structure": {"cell": {"a": 6.552, "b": 3.859, "c": 7.641, "beta": 91.61}, "sites": [["Hf", "1a", 0, 0, 0], ["Hf", "1a", 0.4943, 0, 0.1244], ["Zr", "1b", 0.5684, 0.5, 0.4993], ["Ni", "1b", 0.1893, 0.5, 0.2513], ["Pd", "1a", 0.3966, 0, 0.7455], ["Pd", "1a", 0.8947, 0, 0.3782], ["Pd", "1b", 0.6724, 0.5, 0.8736], ["As", "1a", 0.2801, 0, 0.4236], ["As", "1a", 0.8133, 0, 0.6913], ["As", "1b", 0.2694, 0.5, 0.9415], ["As", "1b", 0.7924, 0.5, 0.1889]], "relaxed_in": "r²SCAN", "starting_structure": "a calculated one from the Open Quantum Materials Database"}, "ground_state": {"method": "r²SCAN", "program": "our DFT code", "energy_above_hull_meV_per_atom": 20, "magnetic_order": "none"}, "run_times": {"this_property": ["Our DFT code, r²SCAN single point with Bader charges (11 atoms, 448 k-points): 43 s on 16 vCPUs (Intel Xeon)."]}}